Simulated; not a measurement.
{"formula": "C15H9ClN4O", "space_group": "P-1", "property": "spin–orbit splittings at the band edges", "method": {"name": "r²SCAN with spin–orbit coupling", "program": "dft", "known_error": "In our tests on 11 semiconductors with no atom heavier than tellurium, r²SCAN's split-off energies were typically 5% under the measured ones (in Carrier and Wei, arXiv:cond-mat/0403409), while its gaps are usually too narrow, and its spin splittings have had only one test against measurement (Sakano et al., arXiv:1205.3005)."}, "notes": ["The bands, and so the gap, were made self-consistent with spin–orbit coupling, with no atom moved.", "The crystal has an inversion, which with time reversal keeps every level twofold, so no band's spins are split.", "Coordinates of k are in the reciprocal axes of the conventional cell.", "The remaining notes are on the crystal's structure and ground state.", "In a crystal of molecules, the gap in r²SCAN+rVV10 was typically 35 to 45% narrower than by G₀W₀ in our tests."], "structure": {"cell": {"a": 7.243, "b": 7.226, "c": 13.15, "alpha": 83.84, "beta": 74.95, "gamma": 77.87}, "sites": [["C", "2i", -0.0069, 0.1207, 0.1261], ["C", "2i", 0.0334, 0.5727, 0.6654], ["C", "2i", 0.0688, 0.2514, 0.4795], ["C", "2i", 0.0992, 0.7788, 0.9495], ["C", "2i", 0.1171, 0.9468, 0.7803], ["C", "2i", 0.1181, 0.3468, 0.3819], ["C", "2i", 0.1245, 0.7622, 0.4707], ["C", "2i", 0.2247, 0.5887, 0.614], ["C", "2i", 0.2179, 0.4318, 0.7633], ["C", "2i", 0.2773, 0.6816, 0.5168], ["C", "2i", 0.3018, 0.7469, 0.9312], ["C", "2i", 0.2975, 0.329, 0.8465], ["C", "2i", 0.3187, 0.9133, 0.7627], ["C", "2i", 0.4125, 0.8144, 0.8375], ["C", "2i", 0.5026, 0.2866, 0.8318], ["H", "2i", 0.0459, 0.0274, 0.7222], ["H", "2i", 0.0605, 0.6462, 0.1033], ["H", "2i", 0.1501, 0.0925, 0.1108], ["H", "2i", 0.1572, 0.836, 0.3938], ["H", "2i", 0.1826, 0.1859, 0.5188], ["H", "2i", 0.2668, 0.3609, 0.3446], ["H", "2i", 0.3719, 0.6708, 0.9909], ["H", "2i", 0.4269, 0.6904, 0.479], ["H", "2i", 0.4304, 0.2088, 0.177], ["O", "2i", 0.3436, 0.4974, 0.677], ["N", "2i", 0.0074, 0.2914, 0.9552], ["N", "2i", 0.0348, 0.4719, 0.761], ["N", "2i", 0.1961, 0.2659, 0.9372], ["N", "2i", 0.3297, 0.7509, 0.1808], ["Cl", "2i", 0.4549, -0.0001, 0.645]], "relaxed_in": "r²SCAN+rVV10", "starting_structure": "a measured one from the Crystallography Open Database"}, "values": {"r²SCAN_gap_without_the_coupling_eV": 2.04, "r²SCAN_gap_with_the_coupling_eV": 2.04, "valence_top_at": "near k = (0.08, 0.5, 0.5)", "conduction_bottom_at": "zone-boundary point k = (0, 0.5, 0)", "valence_spin_splitting_meV": 0, "valence_spin_splitting_coefficient_α_eV_Å": 0, "conduction_spin_splitting_meV": 0, "conduction_spin_splitting_coefficient_α_eV_Å": 0}, "ground_state": {"method": "r²SCAN+rVV10", "program": "dft", "energy_above_hull_meV_per_atom": 340, "magnetic_order": "none"}, "notes_on_the_results": {"notes": ["Without the coupling, neither edge is a threefold level that lies clear of the other bands, so no split-off energy is given.", "The remaining notes are on the crystal's structure and ground state.", "Its volume ends 8% smaller than in the measured structure from which it began. The calculation leaves out thermal and zero-point expansion."]}, "run_times": {"this_property": ["r²SCAN single point, 2 runs (60 atoms): 10 s (18 k-points) and 26 s (75 k-points) on 16 vCPUs (Intel Xeon).", "r²SCAN single point with band energies, 3 runs (60 atoms, 18 k-points): from 12 s (bands at 15 k-points) to 38 s (bands at 81 k-points) on 16 vCPUs (Intel Xeon), summing to 74 s.", "r²SCAN+SOC single point with band energies (60 atoms, 18 k-points, with a search for the band edges over many further k-points): 25 s on 16 vCPUs (Intel Xeon).", "Together these used 36 vCPU-minutes."]}}